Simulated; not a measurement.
{"formula": "Pd2TiIn", "space_group": "Fm-3m", "property": "relaxed structure and ground state", "method": {"name": "LDA", "program": "dft", "in_general": "The crystal is relaxed with density functional theory in a plane-wave PAW code, using LDA, the local density approximation, with spin. DFT starts from a learned potential's guess (PET-MAD or PET-OMat) where that lies near the starting structure, and from the starting structure too where the guess goes far. A few collinear magnetic orders are tried wherever a moment survives, and the relaxation keeps the starting symmetry unless such an order lowers it. All this is at 0 K, for perfectly ordered crystals, without zero-point energy, spin–orbit coupling, a Hubbard U or long-range dispersion forces.", "caveats": ["Its PAW files were made for PBE, and in tests two programs' LDA formation energies typically differed by 0.01 eV per atom, and by 0.02 in oxides."]}, "structure": {"cell": {"a": 6.299}, "sites": [["Pd", "8c", 0.25, 0.25, 0.25], ["Ti", "4a", 0, 0, 0], ["In", "4b", 0.5, 0.5, 0.5]], "relaxed_in": "LDA", "starting_structure": "a calculated one from the Materials Cloud three-dimensional crystals database, as copied in the data set Massive Atomic Diversity", "before_relaxation": {"space_group": "Fm-3m", "cell": {"a": 6.359}, "sites": [["Pd", "8c", 0.25, 0.25, 0.25], ["Ti", "4a", 0, 0, 0], ["In", "4b", 0.5, 0.5, 0.5]]}}, "values": {"volume_Å3_per_atom": 15.62, "density_g_per_cm3": 9.98, "formation_energy_eV_per_atom": -0.616, "band_gap_eV": 0.0, "magnetic_order": "none"}, "notes_on_the_results": {"notes": ["Relaxed Pd₂TiIn: space group Fm-3m, 4 atoms in the primitive cell, 15.62 Å³ per atom, 9.98 g/cm³", "Neighbours: Pd has 4 In at 2.73 Å, 4 Ti at 2.73 Å and 6 Pd at 3.15 Å. Ti has 8 Pd at 2.73 Å and 6 In at 3.15 Å. In has 8 Pd at 2.73 Å and 6 Ti at 3.15 Å.", "Formation energy: −0.616 eV per atom, from fcc Pd (space group Fm-3m), ω-Ti (space group P6/mmm; LDA puts this form 24 meV per atom lower than hcp Ti) and tetragonal In (space group I4/mmm).", "Magnetism: no moments. No lower state came from starting with parallel or opposed spins.", "Band gap (LDA): none, so it is a metal. The density of states at the Fermi level, averaged over about 0.1 eV, is 0.86 per eV per atom."]}, "run_times": {"this_calculation": ["LDA single point, 12 runs: from 4 s (4 atoms, 5×5×5 k-mesh, spin-polarised) to 13 s (8 atoms, 256 k-points, spin-polarised, light settings) on 4 vCPUs, summing to 90 s.", "LDA relaxation, 2 runs (4 atoms): 10 s (9×9×9 k-mesh, 5 steps) and 10 s (15×15×15 k-mesh, 2 steps) on 4 vCPUs (AMD EPYC).", "LDA single point with band energies (4 atoms, 9×9×9 k-mesh, bands at 132 k-points): 5 s on 4 vCPUs (AMD EPYC).", "Together these used 7.7 vCPU-minutes."]}}